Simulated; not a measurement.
{"formula": "Hf2MoO6", "space_group": "P-1", "property": "band gap", "method": {"name": "HSE06, without phonons or spin–orbit coupling", "program": "dft", "known_error": "In our one test on a magnet of a 4d or 5d metal HSE06's gap was about 2 eV wider than the measured one, and in 44 magnetic insulators of 3d metals it missed by 0.7 eV on average."}, "notes": ["Those differ slightly, which adds to the error of any difference between the runs, and can by itself fail a check.", "The least direct gap is taken within one spin.", "HSE06's band edges were sought on its k-mesh, at points where the ground state's bands lie at or near their edges, and where its own levels pointed to a narrower gap. So a place that symmetry doesn't fix is usually taken from those bands, and is only rough.", "An atomic sphere holds only a third to three quarters of a 4d or 5d ion's spin.", "Coordinates of k are in the reciprocal axes of the conventional cell.", "The remaining notes are on the crystal's structure and ground state.", "The gap in r²SCAN+U may be too narrow, but a U on Mo or W can also open a gap in a crystal that is really a metal.", "r²SCAN+U can choose the wrong magnetic order, or give one to a crystal that really has none."], "caution": "Some of these results are doubtful; see the notes after them.", "structure": {"cell": {"a": 3.314, "b": 4.043, "c": 7.915, "alpha": 75.58, "beta": 78.78, "gamma": 89.8}, "sites": [["Hf", "2i", 0.3222, 0.328, 0.3442], ["Mo", "1a", 0, 0, 0], ["O", "2i", 0.1175, 0.7941, 0.7888], ["O", "2i", 0.266, 0.7556, 0.4641], ["O", "2i", 0.4236, 0.7302, 0.1182]], "relaxed_in": "r²SCAN+U (U = 2.7 eV on Mo)", "starting_structure": "a calculated one from the Alexandria database"}, "values": {"band_gap_eV": 1.83, "gap_type": "indirect, but nearly direct", "valence_top_at": "near k = (0.25, 0.06, −0.05)", "conduction_bottom_at": "near k = (0.22, 0.15, −0.18)", "least_direct_gap_eV": 1.85, "least_direct_gap_at": "near k = (0.23, 0.12, −0.12)", "band_gap_with_spin_orbit_eV": null, "sizes_of_the_largest_moments_within_atomic_spheres_μB": {"Mo": 1.12}}, "ground_state": {"method": "r²SCAN+U", "program": "dft", "energy_above_hull_meV_per_atom": 76, "band_gap_eV": 1.54, "band_gap_with_spin_orbit_eV": 1.54, "magnetic_order": "ferromagnetic", "kind_of_order_is_decided_in_this_method": false}, "notes_on_the_results": {"notes": ["At their nearest, the two edges' k-points lie 0.20 Å⁻¹ apart.", "Both edges belong to the majority spin.", "HSE06 can hold up moments and open a false gap in a compound of a 4d or 5d metal that is really a metal, as many ruthenates and molybdates are.", "HSE06 with spin–orbit coupling isn't set up here for magnets. The change that the coupling makes in r²SCAN+U would leave a gap of 1.83 eV, but what it does to this partly filled shell there needn't hold in HSE06.", "The remaining notes are on the crystal's structure and ground state.", "The magnetic order is undecided, since the lowest states are too close to rank with confidence.", "The gap depends on the order: in r²SCAN+U and on the same k-points, another state, with opposed spins and no net moment, has a gap that is 0.16 eV wider.", "A U works against bonds between atoms of Mo or W, and favours moments in their place: in our tests with r²SCAN, it removed the pairs of MoO₂'s measured structure, and took the real La₂Mo₂O₇ from 9 to 67 meV per atom above the hull. Here such atoms have moments and lie near enough to bond, so those moments, the structure and any gap may be false, and the crystal may seem more stable than it is."]}, "run_times": {"this_property": ["HSE06 single point with band energies (9 atoms, 96 k-points, bands at 7 k-points, spin-polarised): 38 s on 16 vCPUs (AMD EPYC).", "PBEsol+U single point, 2 runs (9 atoms, 32 k-points, spin-polarised): 6 s each on 4 vCPUs (AMD EPYC).", "PBEsol+U search for the lowest filling of the orbitals (9 atoms, 32 k-points, spin-polarised, light settings): 17 s on 4 vCPUs (AMD EPYC).", "HSE06 single point with band energies (9 atoms, 96 k-points, bands at 7 k-points, spin-polarised): 3.2 min on 16 vCPUs (AMD EPYC).", "Together these used 63 vCPU-minutes."]}}